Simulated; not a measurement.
{"formula": "C2H6N2S", "space_group": "P-1", "property": "electric field gradients and quadrupole couplings", "method": {"name": "r²SCAN+rVV10", "program": "dft", "known_error": "In our tests on 74 crystals, 83 quadrupole couplings of various elements lay typically 10% from the measured ones, and within 25% four times in five, though small ones can be far off."}, "notes": ["The gradients are for atoms at rest. Vzz is the tensor's principal value of largest size. A coupling is the size of eQVzz/h, for the isotope's tabulated quadrupole moment Q (Stone, IAEA, INDC(NDS)-0833, 2021). A site's number counts its element's sites in the structure's order.", "Our tests had no ²H, and no ¹⁴N in a molecule. Where water or a CH₃, NH₃ or NH₄ group turns, a measured coupling is an average, and can be far smaller.", "The remaining notes are on the crystal's structure and ground state.", "In a crystal of molecules, the gap in r²SCAN+rVV10 was typically 35 to 45% narrower than by G₀W₀ in our tests."], "values": {"sites": {"C1": {"Vzz_1e21_V_per_m2": 3.16, "asymmetry": 0.13}, "C2": {"Vzz_1e21_V_per_m2": 3.32, "asymmetry": 0.1}, "C3": {"Vzz_1e21_V_per_m2": 2.83, "asymmetry": 0.34}, "C4": {"Vzz_1e21_V_per_m2": 2.83, "asymmetry": 0.33}, "H1": {"Vzz_1e21_V_per_m2": 3.16, "asymmetry": 0.2, "isotope": "2H", "quadrupole_coupling_size_MHz": 0.218, "highest_NQR_line_MHz": 0.174}, "H2": {"Vzz_1e21_V_per_m2": 2.8, "asymmetry": 0.08, "isotope": "2H", "quadrupole_coupling_size_MHz": 0.193, "highest_NQR_line_MHz": 0.149}, "H3": {"Vzz_1e21_V_per_m2": 2.73, "asymmetry": 0.06, "isotope": "2H", "quadrupole_coupling_size_MHz": 0.189, "highest_NQR_line_MHz": 0.145}, "H4": {"Vzz_1e21_V_per_m2": 2.71, "asymmetry": 0.06, "isotope": "2H", "quadrupole_coupling_size_MHz": 0.188, "highest_NQR_line_MHz": 0.143}, "H5": {"Vzz_1e21_V_per_m2": 3.25, "asymmetry": 0.2, "isotope": "2H", "quadrupole_coupling_size_MHz": 0.224, "highest_NQR_line_MHz": 0.179}, "H6": {"Vzz_1e21_V_per_m2": 2.64, "asymmetry": 0.08, "isotope": "2H", "quadrupole_coupling_size_MHz": 0.182, "highest_NQR_line_MHz": 0.14}, "H7": {"Vzz_1e21_V_per_m2": 2.72, "asymmetry": 0.07, "isotope": "2H", "quadrupole_coupling_size_MHz": 0.188, "highest_NQR_line_MHz": 0.144}, "H8": {"Vzz_1e21_V_per_m2": 2.74, "asymmetry": 0.08, "isotope": "2H", "quadrupole_coupling_size_MHz": 0.189, "highest_NQR_line_MHz": 0.146}, "H9": {"Vzz_1e21_V_per_m2": 3.34, "asymmetry": 0.18, "isotope": "2H", "quadrupole_coupling_size_MHz": 0.23, "highest_NQR_line_MHz": 0.183}, "H10": {"Vzz_1e21_V_per_m2": 3.21, "asymmetry": 0.18, "isotope": "2H", "quadrupole_coupling_size_MHz": 0.222, "highest_NQR_line_MHz": 0.176}, "H11": {"Vzz_1e21_V_per_m2": 3.26, "asymmetry": 0.18, "isotope": "2H", "quadrupole_coupling_size_MHz": 0.225, "highest_NQR_line_MHz": 0.179}, "H12": {"Vzz_1e21_V_per_m2": 3.21, "asymmetry": 0.18, "isotope": "2H", "quadrupole_coupling_size_MHz": 0.222, "highest_NQR_line_MHz": 0.177}, "N1": {"Vzz_1e21_V_per_m2": -7.89, "asymmetry": 0.37, "Vzz_axis": "at 87° to the line to its nearest atom, an H", "isotope": "14N", "quadrupole_coupling_size_MHz": 3.9, "highest_NQR_line_MHz": 3.28}, "N2": {"Vzz_1e21_V_per_m2": -7.98, "asymmetry": 0.34, "Vzz_axis": "at 90° to the line to its nearest atom, an H", "isotope": "14N", "quadrupole_coupling_size_MHz": 3.95, "highest_NQR_line_MHz": 3.3}, "N3": {"Vzz_1e21_V_per_m2": -7.23, "asymmetry": 0.36, "Vzz_axis": "at 83° to the line to its nearest atom, an H", "isotope": "14N", "quadrupole_coupling_size_MHz": 3.57, "highest_NQR_line_MHz": 3.0}, "N4": {"Vzz_1e21_V_per_m2": -7.06, "asymmetry": 0.36, "Vzz_axis": "at 89° to the line to its nearest atom, an H", "isotope": "14N", "quadrupole_coupling_size_MHz": 3.49, "highest_NQR_line_MHz": 2.93}, "S1": {"Vzz_1e21_V_per_m2": 22.0, "asymmetry": 0.35, "isotope": "33S", "quadrupole_coupling_size_MHz": 36.9, "highest_NQR_line_MHz": 18.8}, "S2": {"Vzz_1e21_V_per_m2": 22.1, "asymmetry": 0.44, "isotope": "33S", "quadrupole_coupling_size_MHz": 37.1, "highest_NQR_line_MHz": 19.1}}}, "structure": {"cell": {"a": 7.581, "b": 7.692, "c": 7.71, "alpha": 77.58, "beta": 74.37, "gamma": 82.14}, "sites": [["C", "2i", 0.1954, 0.2165, 0.0385], ["C", "2i", 0.1936, 0.5558, 0.6097], ["C", "2i", 0.2666, 0.1078, 0.748], ["C", "2i", 0.2872, 0.5835, 0.2723], ["H", "2i", 0.0105, 0.164, 0.896], ["H", "2i", 0.0727, 0.2235, 0.15], ["H", "2i", 0.0807, 0.4705, 0.6734], ["H", "2i", 0.1841, 0.6595, 0.6893], ["H", "2i", 0.111, 0.7593, 0.4059], ["H", "2i", 0.2489, 0.3485, 0.9909], ["H", "2i", 0.2977, 0.1216, 0.0921], ["H", "2i", 0.3238, 0.4758, 0.6104], ["H", "2i", 0.339, 0.324, 0.3988], ["H", "2i", 0.4603, 0.3839, 0.1715], ["H", "2i", 0.4947, 0.1473, 0.8297], ["H", "2i", 0.4603, 0.9343, 0.373], ["N", "2i", 0.1464, 0.1553, 0.8942], ["N", "2i", 0.1908, 0.6424, 0.4236], ["N", "2i", 0.3785, 0.4219, 0.2877], ["N", "2i", 0.4457, 0.1098, 0.7336], ["S", "2i", 0.1904, 0.0508, 0.5789], ["S", "2i", 0.298, 0.7183, 0.0617]], "relaxed_in": "r²SCAN+rVV10", "starting_structure": "a measured one from the Crystallography Open Database"}, "ground_state": {"method": "r²SCAN+rVV10", "program": "dft", "energy_above_hull_meV_per_atom": 81, "magnetic_order": "none"}, "notes_on_the_results": {"notes": ["By Löwdin's projections, N1's p orbital along the axis of Vzz holds 1.59 electrons, and the two across it 1.23 each on average; N2's p orbital along the axis of Vzz holds 1.60 electrons, and the two across it 1.23 each on average; N3's p orbital along the axis of Vzz holds 1.65 electrons, and the two across it 1.28 each on average. These counts move charge from anions to cations, so they compare only between sites with like neighbours, and to about 0.03 electron. In our tests such counts followed large changes of a gradient, but not always those of about 10%."]}, "run_times": {"this_property": ["r²SCAN+rVV10 single point with electric field gradients (44 atoms, 96 k-points): 13 s on 16 vCPUs (AMD EPYC).", "r²SCAN+rVV10 single point (44 atoms, 96 k-points): 19 s on 16 vCPUs (AMD EPYC).", "Together these used 8.5 vCPU-minutes."]}}